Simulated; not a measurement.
{"formula": "Pr2MgPtO6", "space_group": "P2_1/c", "property": "refractive index and optical absorption", "method": {"name": "r²SCAN by independent particles, moved to HSE06's gap, without excitons, local fields, phonons or spin–orbit coupling", "program": "our DFT code", "known_error": "We have no test with 4f electrons held in the core, and in our tests on 54 other crystals with direct gaps over 1.2 eV, it missed the refractive index measured below the gap by 3% on average."}, "notes": ["If p, d or f levels of Pt form a band edge, spin–orbit coupling mixes them, which can brighten a weak or forbidden transition, though not one that parity forbids, and can shrink the spread between polarisations. The 4f electrons of Pr are held in the core, so every transition from or to them is missing, and the real crystal can absorb light below these onsets.", "If this gap lies between the filled and the empty d levels of Pt, excitations within that shell can absorb light far below it.", "The onsets share the error of HSE06's gap. We have no test on such crystals, and in our tests on nine compounds of Pd, Pt or Ir without moments, none an oxide, fluoride or chloride, HSE06 missed the measured gap by 0.3 eV on average, either way.", "Coordinates of k are in the reciprocal axes of the conventional cell.", "The remaining notes are on the crystal's structure and ground state.", "Pr is calculated as trivalent, with its 4f electrons held in the core, so their moment and levels are left out. Its PAW file is pslibrary's, regenerated with an added f projector that was set by agreement with VASP.", "Pr's filled 4f level can really lie above the anions' bands, and narrow the gap greatly.", "The gap in r²SCAN is usually too narrow, unless a real 4f level lies inside it.", "With spin–orbit coupling a gap in r²SCAN is usually too narrow, so it needn't be nearer the real one than the gap without.", "The ground state's values with spin–orbit coupling are our DFT code's without it, plus the changes that VASP finds in r²SCAN, since our DFT code can't add it with our PAW files that hold 4f electrons in the core."], "caution": "Some of these results are doubtful; see the notes after them.", "values": {"refractive_index_at_long_wavelengths": 2.16, "electronic_permittivity": 4.67, "refractive_index_at_589_nm": 2.21, "refractive_index_at_589_nm_by_polarisation": {"at 52° from c": 2.19, "along b": 2.23, "at 17° from a": 2.23}, "birefringence_at_long_wavelengths": 0.032, "birefringence_at_589_nm": 0.034, "abbe_number": 30, "onset_of_direct_absorption_at_1_per_μm_eV": 4.17, "onset_above_band_gap_eV": 0.28, "onset_of_direct_absorption_at_10_per_μm_eV": 4.48, "direct_absorption_at_589_nm_per_μm": 0, "efficiency_of_an_ideal_solar_cell_0.5_μm_thick_by_direct_absorption_percent": 0.0}, "structure": {"cell": {"a": 5.52, "b": 5.681, "c": 9.609, "beta": 124.99}, "sites": [["Pr", "4e", 0.2629, 0.0539, 0.7497], ["Mg", "2a", 0, 0, 0], ["Pt", "2d", 0.5, 0, 0.5], ["O", "4e", 0.1636, 0.0231, 0.2518], ["O", "4e", 0.2543, 0.7051, 0.0468], ["O", "4e", 0.3453, 0.2094, 0.0473]], "relaxed_in": "r²SCAN", "starting_structure": "a calculated one from the Materials Project"}, "ground_state": {"method": "r²SCAN", "program": "our DFT code", "energy_above_hull_meV_per_atom": 0, "magnetic_order_without_4f_moments": "none"}, "notes_on_the_results": {"notes": ["Every transition is moved up by 1.29 eV, which makes the least direct gap 3.89 eV, as in HSE06. That is also its band gap.", "The transition across r²SCAN's least direct gap, at the zone-boundary point k = (0.5, 0.5, −0.5), is forbidden or nearly so: its Kane energy 2|p|²/m is under 0.01 eV. The first transition at that point whose mean Kane energy is 1 eV or more lies 1.86 eV higher.", "Some polarisation reaches 1 per μm at 4.12 eV, and at 4.24 eV all of them do, a spread of 0.12 eV. The first polarisation lies along b and the last at 58° from a, 90° apart.", "Up to 11 eV, the mean ε₂, smoothed by 0.1 eV, has peaks of 1.6 at 4.9 eV, 5.7 at 6.1 eV and 7.3 at 8.8 eV.", "Spin–orbit coupling, which is left out, narrows the least direct gap by an estimated 0.10 eV, and may move the onsets by as much.", "The remaining notes are on the crystal's structure and ground state.", "The ground state's band edges weren't searched for again with spin–orbit coupling, so its gap with that may be too wide."]}, "run_times": {"this_property": ["Our DFT code, HSE06 single point with band energies (20 atoms, 32 k-points, bands at 1 k-point): 1.7 min on 16 vCPUs (Intel Xeon).", "Our DFT code, r²SCAN single point with independent-particle optics, 2 runs (20 atoms, 72 k-points): 30 s (1 k-point for the optics, 61 empty bands) and 12 min (86 empty bands, k·p interpolation between the k-points) on 4 vCPUs (Intel Xeon).", "Together these used 78 vCPU-minutes."]}}